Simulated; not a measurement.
{"formula": "CuSCN", "space_group": "Pbca", "property": "each d shell's own U and V, and the gap and moments with them", "method": {"name": "linear response for U and V, starting from the crystal as relaxed in r²SCAN", "program": "dft", "settings": {"element": "Cu"}, "run_in": "PBEsol+U+V", "as_run": ["Linear response in the DFT code, in PBEsol, gives this crystal no U. Cu has a full d shell, with every orbital at least 96% filled, and a full shell barely responds to a shift of its levels, so that a U from it would mean nothing."], "in_general": "U, the repulsion within a d shell, and V, that with the ligands' p shells, come from their occupations' response to shifted levels, self-consistently in PBEsol, on the ground state's structure and magnetic order. A U belongs to its functional and orbitals, here the 2+ ions'. Gaps missed measured ones by 0.7 eV on average. A 3d oxide's valence top can be falsely O p, as in LiCoO₂. The DFT code calculates the states, their responses and each U and V. Our own scripts take means, gaps and orbitals' shares from its outputs, and the middle of any V that it gives only as a range."}, "structure": {"cell": {"a": 6.581, "b": 10.969, "c": 7.146}, "sites": [["Cu", "8c", 0.1411, 0.1858, 0.1534], ["C", "8c", 0.1379, 0.5755, 0.7956], ["N", "8c", 0.1186, 0.0221, 0.2336], ["S", "8c", 0.1698, 0.7149, 0.8814]], "relaxed_in": "r²SCAN", "starting_structure": "a calculated one from the Materials Project"}, "values": {"mean_U_by_linear_response_in_eV": null, "mean_V_to_the_ligands_by_linear_response_in_eV": null, "band_gap_by_PBEsol+U+V_in_eV": null, "largest_moment_of_an_atom_by_PBEsol+U+V_in_μB": null, "d_share_of_the_valence-band_top_by_PBEsol+U+V_in_%": null}, "notes_on_the_results": {"notes": ["Linear response in the DFT code, in PBEsol, gives this crystal no U. Cu has a full d shell, with every orbital at least 96% filled, and a full shell barely responds to a shift of its levels, so that a U from it would mean nothing."]}, "run_times": {"this_calculation": ["PBEsol+U+V ground state (32 atoms, 4 k-points): 4 s on 32 vCPUs (Intel Xeon)."]}}